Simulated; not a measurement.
{"formula": "BaPt5Ga2", "space_group": "Immm", "property": "Bader charges", "method": {"name": "r²SCAN, with Bader's analysis of the density", "program": "our DFT code", "known_error": "In our tests on over 100 crystals, our DFT code's and VASP's mean charges of an element differed by 0.01 e in the median, and by about 0.3 e at most, in perchlorates, where our DFT code's match a calculation with all the electrons."}, "notes": ["Sites are numbered by element in the order of the structure's list, and are given only where an element's atoms differ by 0.05 e or more.", "A Bader charge is not an oxidation state: in a salt it's usually smaller, and in an alloy it also counts how the atoms share the space.", "Our own script averages the atoms' charges, and gives any maximum of the density on a bond between two like atoms of a non-metal or metalloid to those atoms.", "Electrons between the atoms, as in an electride, count as an atom's unless the density has a maximum there.", "The values leave out spin–orbit coupling."], "values": {"mean_charges_e": {"Ba": 1.33, "Pt": -0.57, "Ga": 0.76}, "charges_of_unlike_sites_e": {"Pt1": -0.46, "Pt2": -0.6}, "mean_basin_volumes_Å3": {"Ba": 22.8, "Pt": 20.3, "Ga": 11.4}}, "structure": {"cell": {"a": 4.015, "b": 7.209, "c": 10.157}, "sites": [["Ba", "2a", 0, 0, 0], ["Pt", "2d", 0.5, 0, 0.5], ["Pt", "8l", 0, 0.1927, 0.3507], ["Ga", "4j", 0.5, 0, 0.2597]], "relaxed_in": "r²SCAN", "starting_structure": "a calculated one from the Alexandria database"}, "ground_state": {"method": "r²SCAN", "program": "our DFT code", "energy_above_hull_meV_per_atom": 53, "magnetic_order": "none"}, "run_times": {"this_property": ["Our DFT code, r²SCAN single point with Bader charges (8 atoms, 576 k-points): 29 s on 4 vCPUs (AMD EPYC)."]}}